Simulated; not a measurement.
{"formula": "GdNbO4", "space_group": "I4_1/a", "property": "surface energy and band edges", "of": {"face": "(1 0 1)", "termination": "GdO, with O at 0.46 Å beneath it as cut"}, "method": {"name": "r²SCAN on a slab, with HSE06 for the band edges that are marked so", "program": "dft", "known_error": "Magnets with a gap are untested, and on ten faces of other crystals ionisation energies were on average 0.8 eV too low in r²SCAN and 0.4 eV off in HSE06, and up to 1.7 and 1.1 too low."}, "notes": ["The slab was started in the crystal's magnetic order, and no other was tried at the face.", "The band edges are the crystal's own, and leave out the face's states in the gap.", "The moments are sizes, for each element's outermost atoms, however deep those lie. Each is within a sphere whose radius is about 0.4 of its atom's shortest bond, so a change in that bond at the face changes the value by that alone.", "The cut breaks 18.6 Gd–O (2.38 to 2.41 Å) bonds per nm², for the two new faces together.", "The slab's atoms weren't shaken in DFT, so any distortion that orders the orbitals at the face may have been missed. In our tests with a U on six faces whose ions have a choice of orbitals, shaking lowered two surface energies, by 12 and 23%.", "The slab is bare and stoichiometric. A learned potential (PET-OMat, with Tb for Gd) chose its cut and starting positions, from which r²SCAN relaxed it, with its middle held. A reconstruction may have been missed.", "The remaining notes are on the crystal's structure and ground state.", "In a wide-gap oxide of Ti, V, Nb, Ta, Mo or W, the gap in r²SCAN is typically 0 to 15% below the measured edge of absorption, by our tests.", "r²SCAN can choose the wrong magnetic order, or give one to a crystal that really has none."], "caution": "Some of these results are doubtful; see the notes after them.", "values": {"surface_energy_J_per_m2": 1.19, "ionisation_energy_eV": 5.81, "electron_affinity_eV": 1.4, "ionisation_energy_hse06_eV": 6.49, "electron_affinity_hse06_eV": 0.96, "gap_at_face_eV": 4.19, "filled_surface_states_above_valence_top_eV": 0.1, "empty_surface_states_below_conduction_bottom_eV": 0.11, "tensile_surface_stress_averaged_over_directions_N_per_m": 1.4, "outer_atoms_move_out_from_slab_middle_A": {"Gd": -0.27, "O": 0.1}, "moment_within_spheres_of_topmost_atoms_μB": {"Gd": 6.8}, "their_moment_within_spheres_in_the_crystal_μB": {"Gd": 6.89}}, "structure": {"origin_choice": 2, "cell": {"a": 5.25, "c": 11.139}, "sites": [["Gd", "4a", 0, 0.25, 0.125], ["Nb", "4b", 0, 0.25, 0.625], ["O", "16f", 0.1732, -0.0018, 0.2863]], "relaxed_in": "r²SCAN", "starting_structure": "a calculated one from the Open Quantum Materials Database", "slab": {"atoms": 60, "thickness_A": 23.7, "surface_cell": {"a": 5.25, "b": 6.69, "gamma": 113.1}}}, "ground_state": {"method": "r²SCAN", "program": "dft", "energy_above_hull_meV_per_atom": 0, "magnetic_order": "antiferromagnetic"}, "notes_on_the_results": {"notes": ["The surface stress isn't converged with thickness: a thinner slab gives 1.7 N/m."]}, "run_times": {"this_property": ["The learned potential PET-OMat, first guess at the structure, which DFT may not use (12 atoms): 11 s on 4 vCPUs (AMD EPYC).", "The learned potential PET-OMat, screening and relaxations of candidate slabs, 3 runs (at most 96 atoms): from 71 s (1 face) to 6.9 min (13 faces) on 16 vCPUs (AMD EPYC), summing to 11 min.", "r²SCAN relaxation in a fixed cell, 6 runs (spin-polarised, cell with vacuum): from 34 s (24 atoms, 16 k-points, 6 steps) to 2.3 min (72 atoms, 9 k-points, 7 steps) on 16 vCPUs (AMD EPYC), summing to 8.8 min.", "r²SCAN single point, 8 runs (spin-polarised, cell with vacuum): from 19 s (24 atoms, 16 k-points) to 76 s (72 atoms, 9 k-points) on 16 vCPUs (AMD EPYC), summing to 4.8 min.", "r²SCAN single point, 4 runs (spin-polarised): from 24 s (12 atoms, 72 k-points) to 39 s (24 atoms, 9 k-points, cell with vacuum) on 4 vCPUs (AMD EPYC), summing to 2.1 min.", "r²SCAN single point with band energies, 3 runs (spin-polarised, cell with vacuum): from 75 s (36 atoms, 16 k-points, bands at 38 k-points) to 2.9 min (72 atoms, 9 k-points, bands at 20 k-points) on 16 vCPUs (AMD EPYC), summing to 6.4 min.", "r²SCAN single point with band energies, 2 runs (12 atoms, bands at 1 k-point, spin-polarised): 12 s (32 k-points) and 14 s (4×4×4 k-mesh) on 4 vCPUs (AMD EPYC).", "HSE06 single point with band energies (12 atoms, 32 k-points, bands at 3 k-points, spin-polarised): 27 s on 16 vCPUs (AMD EPYC).", "HSE06 single point, 3 runs (spin-polarised, cell with vacuum): from 55 s (24 atoms, 9 k-points) to 2.3 min (48 atoms, 4 k-points) on 16 vCPUs (AMD EPYC), summing to 4.8 min.", "Together these used 9.8 vCPU-hours.", "These runs were for 3 cuts of its faces together."]}}